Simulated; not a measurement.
{"formula": "C19H17ClO2", "space_group": "P-1", "property": "band gap", "method": {"name": "HSE06, without phonons or spin–orbit coupling, but for the values that name the coupling", "program": "dft", "known_error": ""}, "notes": ["Coordinates of k are in the reciprocal axes of the conventional cell."], "structure": {"cell": {"a": 6.59, "b": 10.469, "c": 10.794, "alpha": 101.64, "beta": 90.92, "gamma": 91.5}, "sites": [["C", "2i", 0.0119, 0.4984, 0.2244], ["C", "2i", 0.0121, 0.4236, 0.6568], ["C", "2i", 0.0739, 0.81, 0.9269], ["C", "2i", 0.0843, 0.2687, 0.4195], ["C", "2i", 0.1099, 0.6778, 0.9613], ["C", "2i", 0.1405, 0.5885, 0.8343], ["C", "2i", 0.1414, 0.8506, 0.2166], ["C", "2i", 0.1409, 0.9168, 0.3419], ["C", "2i", 0.1937, 0.4341, 0.5941], ["C", "2i", 0.2818, 0.8804, 0.9344], ["C", "2i", 0.2964, 0.9006, 0.4252], ["C", "2i", 0.2992, 0.7686, 0.1721], ["C", "2i", 0.3121, 0.6993, 0.036], ["C", "2i", 0.3235, 0.5978, 0.7711], ["C", "2i", 0.3482, 0.5204, 0.6522], ["C", "2i", 0.436, 0.779, 0.9539], ["C", "2i", 0.4529, 0.8172, 0.3824], ["C", "2i", 0.4544, 0.7525, 0.2567], ["C", "2i", 0.4946, 0.6883, 0.832], ["H", "2i", 0.0183, 0.3554, 0.9892], ["H", "2i", 0.0578, 0.6857, 0.5979], ["H", "2i", 0.0158, 0.8648, 0.1551], ["H", "2i", 0.0168, 0.9805, 0.3735], ["H", "2i", 0.0556, 0.1979, 0.4795], ["H", "2i", 0.1095, 0.6436, 0.3848], ["H", "2i", 0.1529, 0.5074, 0.176], ["H", "2i", 0.1463, 0.2203, 0.3301], ["H", "2i", 0.2797, 0.9597, 0.0178], ["H", "2i", 0.2963, 0.9512, 0.5232], ["H", "2i", 0.3857, 0.606, 0.0327], ["H", "2i", 0.3781, 0.3692, 0.1463], ["H", "2i", 0.4224, 0.3119, 0.7762], ["H", "2i", 0.4281, 0.1745, -0.004], ["H", "2i", 0.4276, 0.1983, 0.5525], ["H", "2i", 0.4466, 0.2551, 0.2349], ["H", "2i", 0.4898, 0.527, 0.6038], ["O", "2i", 0.085, 0.148, 0.1018], ["O", "2i", 0.2339, 0.3639, 0.4777], ["Cl", "2i", 0.3233, 0.9577, 0.8033]], "relaxed_in": "r²SCAN+rVV10", "starting_structure": "a measured one from the Crystallography Open Database"}, "values": {"band_gap_eV": 3.91, "gap_type": "indirect", "valence_top_at": "zone-boundary point k = (0.5, 0, −0.5)", "conduction_bottom_at": "Γ", "least_direct_gap_eV": 3.97, "least_direct_gap_at": "zone-boundary point k = (0, 0, 0.5)", "band_gap_with_spin_orbit_eV": 3.91}, "ground_state": {"method": "r²SCAN+rVV10", "program": "dft", "energy_above_hull_meV_per_atom": 188, "band_gap_eV": 2.98, "magnetic_order": "none"}, "notes_on_the_results": {"notes": ["Spin–orbit coupling doesn't change the gap in r²SCAN on this structure, and so is taken not to change HSE06's.", "The remaining notes are on the crystal's structure and ground state.", "Its volume ends 5% smaller than in the measured structure from which it began. The calculation leaves out thermal and zero-point expansion."]}, "run_times": {"this_property": ["HSE06 single point with band energies (78 atoms, 12 k-points, bands at 5 k-points): 55 s on 32 vCPUs (Intel Xeon).", "r²SCAN single point, 2 runs (78 atoms): 16 s (18 k-points) and 28 s (54 k-points) on 16 vCPUs (Intel Xeon).", "r²SCAN single point with band energies, 3 runs (78 atoms, 18 k-points): from 19 s (bands at 15 k-points) to 72 s (bands at 83 k-points) on 16 vCPUs (Intel Xeon), summing to 2.2 min.", "r²SCAN+SOC single point with band energies (78 atoms, 18 k-points, with a search for the band edges over many further k-points): 56 s on 16 vCPUs (Intel Xeon).", "Together these used 91 vCPU-minutes.", "Of these, the runs added for a study of the band edges with spin–orbit coupling (methods run: r²SCAN, r²SCAN+SOC) used 61 vCPU-minutes.", "A calculation may also rest on runs that weren't added for it."]}}